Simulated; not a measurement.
{"subject": "Segregation of Si in place of Mo to the metastable form of the coincidence interface of tetragonal MoSi2(110) with O-terminated α-quartz SiO2(0001)", "series": ["Guests in place of Mo at the metastable form of the coincidence interface of tetragonal MoSi2(110) with O-terminated α-quartz SiO2(0001), in which the guest changes", "Si in place of Mo at the interfaces of MoSi2 (C11b), in which the other material or the faces that meet changes"], "method": "Plane-wave PAW r²SCAN, at a cutoff of 540 eV, with no spin–orbit coupling, zero-point energy or entropy. The periodic cell has 260 sites and one guest for every 1.59 nm² of the interface, 13.6 Å from its images. Its size is fixed, and its second interface, whose atoms are held, is 11.6 Å away across the MoSi2. The learned potential PET-MAD proposed forms at the interface from 52 starts. r²SCAN relaxed 2 of those forms, mostly the likeliest to be lowest. The perfect crystal, in a cell of 81 sites, was searched likewise. A guest beside a vacancy wasn't tried, and a large one may lie lower there. Nor was it tried on the sites of the SiO2 or inside that, where it may lie lower. Relaxations ran to 0.015 eV/Å, looser than the program's default, on 2 k-points with a Gaussian smearing of 0.25 eV. Each energy is a single point on 16 k-points, at a smearing of 0.15 eV, with a search for lower electronic states, extrapolated to no smearing. In those the program solves a few k-points and interpolates to the rest, which isn't its default, and the search's trials take a coarser mesh. The other cells' meshes are about as dense. The other methods are such single points on r²SCAN's lowest structures, scaled to their own volume of MoSi2: PBEsol (510 eV, lengths × 0.9978) and RPBE (510 eV, lengths × 1.0101). Neighbours are an element's atoms up to 1.25 times as far as its nearest. A segregation energy is a form's energy less that of the guest's lowest form in the perfect crystal, so a negative one means that the interface binds it. The perfect crystal's lowest form was also relaxed in r²SCAN in a cell of 432 sites. That changes its lowest energy by -0.42 eV in r²SCAN, -0.34 eV in PBEsol and -0.31 eV in RPBE, and the segregation energies count from there. Whether the guest would dissolve or precipitate isn't tested.", "known_errors": "In our tests on 6 cases at interfaces, twice the area moved the lowest segregation energy by 0.04 eV on average (8% of the mean size, and at most 0.11 eV), and the change in the work of separation by 0.07 eV on average (8% of the mean size, and at most 0.18 eV). Harder searches on other potentials found a form over 0.05 eV lower, in the bulk or at the interface, in none of 20 random cases, and on the faces in 4 of 20. None of those tests had a compound wire or SiO2. In MoSi2 and WSi2 a defect's energy can converge slowly with the cell's size. So a weak binding's sign may differ at a lower coverage. ", "lab_check": "Too few measurements could be compared to pass or fail our segregation energies at interfaces. Against the only one, a loosely measured enthalpy at Al's interface with Al₂O₃, r²SCAN bound the guest too weakly, by 57% of the measured size.", "clean_interface": {"method": "r²SCAN", "surface_cells_of_wire_and_partner": [9, 7], "angle_between_their_shortest_lattice_vectors_deg": 19.0, "wire_strain_percent": 0, "partner_principal_strains_percent": [4.4, 4.0], "wire_thickness_A": 11.6, "partner_thickness_A": 11.4, "wire_atoms_in_a_full_layer": 27, "wire_atoms_added_at_the_interface": 6, "wires_outer_layers": [{"atoms": 6, "spacing_from_the_partners_first_layer_A": 0.78}, {"atoms": 27, "spacing_from_the_partners_first_layer_A": 2.94}], "pairs_across_the_interface": {"Mo-O": {"shortest_A": 1.95, "within_2.64_A": {"pairs_per_nm2": 1.3, "mean_A": 2.05}}, "Mo-Si": {"shortest_A": 3.42}, "Si-O": {"shortest_A": 1.62, "within_2.12_A": {"pairs_per_nm2": 7.5, "mean_A": 1.64}}, "Si-Si": {"shortest_A": 2.99}}, "work_of_separation_J_m2": 5.2, "parted_face": "The faces keep the interface's own arrangement or number of atoms, so they aren't both perfect.", "work_of_adhesion_against_a_perfect_face_J_m2": 4.78, "work_of_parting_one_layer_within_the_wire_J_m2": 3.61, "bonds_that_the_partners_bare_face_formed_A": {"O-O": [1.46, 1.46, 1.59, 1.61, 1.62]}, "partner": "Every layer of it has distorted, by 0.37 to 0.95 Å.", "found_by": "learned potentials' searches over translations and the number of the wire's formula units, with the lowest forms relaxed in r²SCAN. The orientation and termination were chosen, and the interface was kept sharp.", "antisites": "The clean interface already has Mo near a site of the crystal's Si (1.1 Å from the plane). Sites here are named by their atoms in the clean cell. So a guest or vacancy in such an atom's place is really on the other sublattice, and its binding includes that antisite's removal, while the other element in its place restores the crystal's order."}, "doubts": ["Some of these results are doubtful; see the notes after them."], "in_the_perfect_crystal": [{"form": "in place of Mo", "r²SCAN": {"site_without_the_guest": {"neighbours": "10 Si at a mean 2.60 Å and 4 Mo at a mean 3.20 Å", "Voronoi_volume_A3": 13.3}, "guest_off_that_site_A": 0.4, "guest_to_neighbours_A": {"Si": [2.43, 2.43, 2.64, 2.64, 2.68, 2.68, 2.68, 2.69, 2.97, 2.97], "Mo": [2.92, 2.92, 3.54, 3.54]}, "guest_Voronoi_volume_A3": 13.9, "largest_move_of_the_host_A": 0.17, "guest_Bader_charge_e": 0.02}}], "at_the_interface": [{"form": "in place of Mo, 1.7 Å from the plane", "such_places_per_nm2": 0.63, "r²SCAN": {"site_without_the_guest": {"neighbours": "4 Mo at a mean 2.77 Å, 1 O at a mean 2.66 Å and 6 Si at a mean 2.87 Å", "Voronoi_volume_A3": 17.2}, "guest_off_that_site_A": 0.63, "guest_to_neighbours_A": {"Si": [2.58, 2.63, 2.64, 2.66, 3.16], "Mo": [2.6, 2.6, 2.61, 2.62], "O": [3.41, 3.81]}, "guest_Voronoi_volume_A3": 16.4, "largest_move_of_the_host_A": 0.2, "guest_Bader_charge_e": -0.01, "segregation_energy_eV": -6.7}}, {"form": "in place of Mo, 0.5 Å from the plane", "such_places_per_nm2": 0.63, "r²SCAN": {"site_without_the_guest": {"neighbours": "1 O at a mean 1.95 Å and 3 Si at a mean 2.74 Å", "Voronoi_volume_A3": 16.4}, "guest_off_that_site_A": 0.69, "guest_to_neighbours_A": {"O": [1.67]}, "guest_Voronoi_volume_A3": 17.4, "largest_move_of_the_host_A": 0.29, "guest_Bader_charge_e": 0.77, "segregation_energy_eV": -5.68}}], "lowest_form": {"segregation_energy_eV": {"r²SCAN": -6.7, "PBEsol": -6.38, "RPBE": -6.16}, "agreement": "The methods agree on the sign. In r²SCAN, PBEsol and RPBE the interface binds the guest. They span 0.54 eV, or 8% of the largest."}, "cohesion": {"method": "The cell is parted between its two materials by 13 Å of vacuum, with a dipole correction, and relaxed. The change in the work of separation is the guest's energy on the faces less that in its lowest form at the interface (Rice and Wang's measure), so a positive one strengthens it and a negative one embrittles it. This is ideal brittle parting, with no plasticity, and it matters only as far as the guest gathers there. r²SCAN relaxed 3 of the potential's forms on the faces. The two materials stay joined at the cell's second interface.", "lab_check": "This sort missed its lab check, of the sign of a guest's effect on adhesion. With the guest in the lowest form that counted on either face, r²SCAN (in some cases r²SCAN+rVV10) had the right sign in 12 of 13 cases where it lowers a measured adhesion, and in 6 of 11 where it raises one (3 of 11 before we found values on oxides' faces unsound, and stopped counting them). With the guest kept on the wire's face those were 9 of 13 and 9 of 11. Most of the measurements are loose, and a bare face can be far more reactive than a real one.", "doubts": ["The bare oxygen-rich face is far more reactive than a real one, and the lowest way of pairing its oxygens wasn't searched for.", "Some of these results are doubtful; see the notes after them."], "with_the_guest_on_the_face_of_the_wire": {"form": "in place of Mo, 2.1 Å beneath the outermost plane of the face of MoSi2, though open to the vacuum", "r²SCAN": {"site_without_the_guest": {"neighbours": "4 Si at a mean 2.62 Å and 4 Mo at a mean 2.68 Å"}, "guest_to_neighbours_A": {"Si": [2.49, 2.52, 2.59, 2.63], "Mo": [2.57, 2.6, 2.63, 2.72]}, "largest_move_of_the_host_A": 0.16, "guest_Bader_charge_e": -0.13, "change_in_work_function_eV": -0.02, "segregation_energy_eV": -6.97}, "change_in_work_of_separation_eV_per_guest": {"r²SCAN": -0.27, "PBEsol": -0.12, "RPBE": -0.11}, "at_this_coverage": {"r²SCAN": {"J_m2": -0.03, "percent_of_the_clean_work": -0.5}}, "agreement": "The methods agree on the sign. In r²SCAN, PBEsol and RPBE it lowers the work of this parting, which may not be the easiest. They span 0.16 eV, or 59% of the largest."}, "with_the_guest_on_the_face_of_the_other_material": "No value is given. That parting may be the easier one.", "notes_on_the_results": {"doubts": ["In r²SCAN, PBEsol and RPBE, on the faces, the cell without the guest is magnetic, and the guest can change its moments.", "The clean MoSi2 parts more easily within itself, so this isn't where the joint would break, and its own atoms may also gain by staying on the other face.", "So its faces are metastable, and the value of a guest that disturbs them is unsure by up to about 1.0 eV."]}}, "structure": {"about": "The lowest form at the interface, relaxed in r²SCAN, in Å, from the guest outwards. The interface is normal to z.", "cell": [[13.552, 0.0, 0.0], [6.744, 11.755, 0.0], [-0.349, -0.021, 22.942]], "atoms": "Si 0.00 0.00 0.00; Si 2.22 1.32 -0.02; Mo 2.26 -1.28 -0.05; Mo -0.06 2.60 -0.05; Mo 1.14 0.62 -2.27; Mo -2.22 -1.39 -0.09; Si -1.11 -0.71 -2.28; Si -2.34 1.23 0.01; Si 0.03 -2.66 -0.03; Si -1.13 1.91 -2.25; Si 1.15 -1.99 -2.27; Si 2.41 -0.46 2.20; Si -1.91 -1.59 2.24; O 1.39 0.45 3.08; O -0.63 -2.21 3.04; Si -0.72 3.14 2.19; Si 1.14 3.22 -2.28; Mo -3.38 0.59 -2.29; Si 3.40 -0.70 -2.25; Mo -1.10 -3.34 -2.27; Si -4.46 -0.11 -0.02; O 0.12 2.80 3.53; Si 3.41 1.92 -2.24; Si -2.31 3.88 -0.10; Si 2.34 -3.88 0.02; Si 2.36 3.89 0.00; Si -3.36 -2.03 -2.30; Si 0.03 -0.04 -4.56; Si 0.96 1.56 4.18; Si 4.59 -0.01 0.00; Si -2.13 -4.07 0.01; O -2.91 -1.09 3.41; O 3.82 -0.35 3.05; Mo -1.12 4.52 -2.28; Si -0.06 5.18 -0.01; Si 0.11 -3.16 4.12; Mo 0.00 2.56 -4.52; O -2.08 3.89 2.75; Si -2.25 1.25 -4.52; Si -3.40 3.19 -2.32; Si -4.46 -2.70 -0.06; Si 2.26 1.24 -4.54; Mo 2.27 -1.37 -4.50; Si 4.50 -2.66 0.00; Mo 4.55 2.59 -0.10; Mo -4.59 2.52 -0.10; Mo -2.24 -1.37 -4.53; Mo 3.40 -3.31 -2.27; Si 1.15 -4.63 -2.23; O -0.07 0.85 5.20; Si 0.01 -2.67 -4.57; Mo 0.13 -5.32 0.04; Si -3.79 0.09 4.08; O 1.04 -4.28 3.41; O 1.12 -2.24 4.98; O -4.62 1.00 3.06; O -2.75 1.08 4.81; O 2.26 2.17 4.88; Si 1.37 -5.24 2.14; Mo 3.38 4.53 -2.28; Si -5.29 2.17 2.15; Si -5.63 -0.73 -2.27; Mo 5.67 0.57 -2.30; Si -3.36 -4.65 -2.21; Si -1.53 1.03 5.88; Si 4.79 -1.29 3.96; Si 1.15 5.83 -2.24; Si -5.65 1.89 -2.27; Si -2.24 3.87 -4.56; Si 2.29 3.88 -4.54; Si -4.49 -0.05 -4.55; O -1.04 -3.90 4.97; Si 4.54 -0.06 -4.53; Si -2.23 -3.97 -4.54; Si 2.28 -3.96 -4.52; O 3.83 -2.00 5.04; Si 2.46 -2.14 5.89; Si -3.00 4.95 3.58; Si 6.74 1.18 -0.02; Si 5.62 3.21 -2.27; Mo -6.72 -1.42 -0.05; Mo 1.15 0.59 -6.74; Si 0.00 5.17 -4.52; Mo 4.53 2.56 -4.51; Mo 4.53 5.08 1.03; Mo -4.45 -5.28 0.05; Mo -4.53 2.58 -4.54; Mo -5.62 -3.34 -2.27; Si 4.52 -2.67 -4.54; Si -1.11 -0.68 -6.84; Si -4.51 -2.69 -4.57; Mo 0.03 -5.29 -4.56; O -1.76 -0.27 6.79; O -4.89 -0.63 5.01; Si -3.38 5.84 -2.29; O -5.57 -3.27 3.03; Si -1.10 1.89 -6.85; Si 3.61 2.53 5.69; Si 1.18 -1.99 -6.83; O -4.25 -5.43 2.19; O 2.30 -0.83 6.82; O -3.67 -4.32 4.52; O -1.58 2.42 6.68; O 4.88 2.68 4.69; O 5.03 4.54 2.83; O -3.99 4.14 4.58; Si -6.63 -2.37 2.18; Si -2.51 -4.08 5.62; Si 1.10 3.17 -6.74; O 5.97 -0.39 4.60; O -2.85 -2.72 6.44; Si 3.36 -0.71 -6.73; Mo -3.39 0.61 -6.73; Si -4.86 -4.69 3.48; Mo -1.10 -3.29 -6.79; Si 6.72 3.88 -0.06; Si -6.71 -4.02 -0.03; Si -3.35 -2.00 -6.81; Si 5.90 3.56 3.80; Si 3.37 1.90 -6.86; O 3.88 1.32 6.74; O -0.52 4.85 6.26; O 6.90 2.58 2.97; Si -2.31 -1.62 7.49; O 2.63 -3.49 6.75; Mo -1.14 4.51 -6.74; Si 4.51 5.18 -4.53; Mo -6.75 -1.37 -4.52; Mo 3.41 -3.30 -6.74; Si -3.40 3.18 -6.81; Si 6.79 1.23 -4.52; O 3.36 3.92 6.47; Mo -4.48 -5.28 -4.54; Si 3.09 0.28 7.71; Si -0.96 3.74 7.37; Si 1.14 -4.61 -6.85; Si 5.63 5.82 -2.22; Si -7.88 -2.02 -2.26; Si -6.36 -0.51 5.67; O -1.03 -2.22 8.27; Mo 3.40 4.49 -6.76; O 0.38 3.30 8.17; Mo 5.67 0.59 -6.74; O -2.40 -5.36 6.60; O 1.98 1.13 8.54; Si -5.66 -0.72 -6.82; O -8.00 -2.44 3.10; Si -3.37 -4.63 -6.89; Si 1.96 -4.81 7.39; Si 6.79 3.88 -4.54; Si -1.13 -5.83 -6.82; Si -6.73 -3.97 -4.56; Si 1.14 5.83 -6.84; Si 5.69 -2.02 -6.78; O 0.52 -4.40 8.01; O -6.37 0.81 6.57; O -3.56 -1.16 8.43; O -6.03 -5.55 4.28; Si 5.64 3.09 -6.68; Mo -2.27 -1.29 -8.94; Mo -0.03 2.54 -8.98; Si 0.05 -2.66 -8.97; Mo 7.90 4.52 -2.29; Si -7.89 -4.63 -2.27; Mo -5.62 -3.31 -6.81; O -6.58 -1.84 6.52; Mo 2.35 -1.31 -9.07; Si 0.03 -0.16 -9.47; O 6.90 4.40 4.78; Si 1.06 2.28 9.23; O 4.19 -0.49 8.62; Si -0.10 -3.30 9.02; O -2.13 4.31 8.33; Si -2.25 1.34 -9.28; Si -5.77 1.94 7.54; O -4.57 1.32 8.45; Si 2.18 1.29 -9.42; Si 3.78 5.13 7.44; Si 2.12 3.88 -8.83; Si 4.51 -0.06 -8.79; Si -4.40 0.00 -8.89; Si -2.22 3.90 -8.91; O 1.11 -2.53 9.73; Si -3.93 0.12 9.34; O -0.14 1.61 10.06; O 2.47 5.64 8.25; Si -2.24 -3.81 -9.38; Si 4.57 -2.75 -8.90; Si 9.05 5.07 -0.10; O -2.56 0.59 10.04; Mo 4.51 2.45 -9.03; O -5.66 -3.87 7.81; Mo -0.01 -5.22 -9.05; Mo -9.03 -5.28 -0.13; Mo -4.48 2.50 -9.12; O 2.99 -5.38 8.49; Si -7.00 -3.24 7.17; Si 2.34 -3.92 -9.50; O -7.54 -4.28 6.06; Si -4.48 -2.65 -9.23; Si -0.03 5.10 -9.31; Si -7.35 -5.65 5.23; Si 4.83 -1.83 9.30; Si 7.93 1.90 -6.86; O 4.94 4.59 8.44; O 2.04 3.15 10.21; O -1.06 -4.09 10.04; Si 8.30 4.37 5.59; O 6.54 2.43 8.43; O -3.71 -3.92 9.56; O -1.46 1.96 -10.79; Si -1.28 0.93 10.97; Si -2.99 5.28 9.32; O 3.71 -2.55 10.19; O 8.35 3.19 6.68; O -0.31 -0.30 -11.15; Si -4.92 -4.79 8.91; O -8.71 -5.83 4.34; Si 9.01 5.17 -4.56; Mo -6.80 -1.33 -9.01; Mo -4.50 -5.28 -9.01; Mo -9.01 -5.28 -4.52; Si -7.87 -4.65 -6.82; Mo 7.92 4.51 -6.87; O 2.45 -1.29 -11.07; Si 6.13 4.24 -8.65; Si 2.24 -2.57 10.89; O 3.30 1.58 -10.83; O 4.62 2.60 10.16; Si 5.71 3.48 9.33; O 9.56 5.81 2.60; Si 6.73 1.26 -9.29; O -5.03 -0.31 10.45; O -2.34 -3.21 -11.02; Si -2.54 -4.21 10.65; O -4.08 4.46 10.20; Si 3.33 2.80 11.11; O -8.18 -2.92 8.23; O 8.47 5.82 6.27; O 4.14 3.90 -10.68; O 2.42 -3.92 -11.19; O 0.25 5.10 -10.99; O -5.45 -2.08 -10.67; Si -6.80 -4.07 -9.26; O -4.82 2.78 -11.04; Si 4.33 5.55 -10.18; O -7.41 -1.42 10.17; O 6.82 0.15 -10.71; O -6.04 -5.18 9.99; O -2.73 -5.74 11.16; Si -6.30 -0.92 11.22; O 6.79 4.21 10.28; Si 10.17 5.85 -6.78; O -7.19 -4.15 -10.94; Mo -9.01 -5.30 -8.93; Si 9.06 5.33 -9.08; Si -7.27 -5.43 11.01; Si 8.17 4.15 11.13; O 8.30 5.29 -10.62; O -8.66 -5.72 10.25"}, "notes_on_the_results": {"doubts": ["The clean interface is only metastable. ", "In r²SCAN, at the interface, the cell without the guest is magnetic, which may be an artefact."]}, "run_times": ["relaxations with the learned potential PET-MAD, which propose the guest's sites, 3 runs (81 to 260 atoms): 37 to 1,988 s each on 16 vCPUs (AMD EPYC, Intel Xeon).", "r²SCAN relaxation, 3 runs (81 atoms): 50 to 159 s each on 8 vCPUs (AMD EPYC).", "r²SCAN single point, with a search for lower electronic states, in the DFT code, 4 runs (81 atoms): 231 to 393 s each on 8 vCPUs (AMD EPYC).", "PBEsol stresses of the perfect crystal, for its lattice, in the DFT code (3 atoms): 20 s on 16 vCPUs (AMD EPYC).", "PBEsol single point, with a search for lower electronic states, in the DFT code, 4 runs (81 atoms): 78 to 184 s each on 8 vCPUs (AMD EPYC, Intel Xeon).", "RPBE stresses of the perfect crystal, for its lattice, in the DFT code (3 atoms): 19 s on 16 vCPUs (AMD EPYC).", "RPBE single point, with a search for lower electronic states, in the DFT code, 4 runs (81 atoms): 99 to 238 s each on 8 vCPUs (AMD EPYC).", "r²SCAN relaxation, 7 runs (260 atoms): 307 to 2,219 s each on 16 vCPUs (AMD EPYC, Intel Xeon).", "r²SCAN single point, with a search for lower electronic states, in the DFT code, 6 runs (260 atoms): 71 to 288 s each on one H200.", "PBEsol single point, with a search for lower electronic states, in the DFT code, 5 runs (260 atoms): 37 to 124 s each on one H200.", "RPBE single point, with a search for lower electronic states, in the DFT code, 5 runs (260 atoms): 37 to 146 s each on one H200.", "r²SCAN relaxation, 4 runs (260 atoms): 43 to 55 s each on one H200.", "rev-vdW-DF2 stresses of the perfect crystal, for its lattice, in the DFT code (3 atoms): 36 s on 16 vCPUs (Intel Xeon).", "rev-vdW-DF2 single point, with a search for lower electronic states, in the DFT code, 2 runs (81 atoms): 112 to 207 s each on 8 vCPUs (AMD EPYC, Intel Xeon).", "r²SCAN relaxation (432 atoms): 30 s on one H100.", "r²SCAN single point, with a search for lower electronic states, in the DFT code, 2 runs (432 atoms): 45 to 69 s each on one H100.", "PBEsol single point, with a search for lower electronic states, in the DFT code, 2 runs (432 atoms): 21 to 35 s each on one H100.", "RPBE single point, with a search for lower electronic states, in the DFT code, 2 runs (432 atoms): 20 to 32 s each on one H100.", "rev-vdW-DF2 single point, with a search for lower electronic states, in the DFT code, 2 runs (432 atoms): 21 to 34 s each on one H100."]}